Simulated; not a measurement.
{"material": "amorphous Al₈₀Si₂₀ oxynitride with 50% N", "nominal_atomic_percent": {"Al": 35.09, "N": 28.07, "O": 28.07, "Si": 8.77}, "how_its_cells_were_made": "The learned potential PET-MAD-S 1.6 cooled 6 melts of about 99 atoms (starting temperature 3900 to 4400 K) at 85 to 96 K/ps, with its pressure corrected to DFT's, to 45% of their starting temperature, and then to 300 K in a few ps. VASP, in r²SCAN+rVV10 without spin, then relaxed each glass's atoms and volume at 0 K. Springs kept the hot anions from pairing. So fast a quench leaves more disorder than a real glass has, and the composition may really crystallise or unmix.", "cell": "Number 6 of 6. One cell's values scatter about the glass's.", "atoms_in_the_cell": {"Al": 37, "N": 29, "O": 30, "Si": 9}, "structure": {"method": "A learned potential's quench, last relaxed in r²SCAN+rVV10 by our DFT code.", "cubic_cell_side_angstrom": 10.495, "positions_angstrom": {"Al": [[5.52, 2.86, 6.74], [1.06, 8.18, 9.37], [0.47, 9.92, 6.32], [2.74, 3.53, 3.21], [3.25, 9.03, 10.36], [10.37, 3.06, 5.52], [5.64, 4.2, 3.97], [5.95, 7.81, 0.31], [8.49, 8.76, 9.12], [5.74, 3.01, 1.52], [10.43, 4.36, 1.43], [7.78, 3.97, 6.43], [9.24, 1.64, 0.08], [2.87, 8.23, 7.41], [2.15, 4.25, 0.1], [4.34, 5.57, 6.51], [9.94, 10.31, 3.87], [9.68, 6.08, 10.22], [1.75, 0.8, 3.7], [3.59, 2.95, 8.7], [8.12, 9.5, 6.52], [1.27, 5.75, 6.21], [8.09, 8.17, 2.72], [10.47, 9.69, 1.03], [1.54, 1.7, 0.91], [0.56, 7.54, 3.32], [3.75, 6.11, 9.89], [3.6, 6.87, 4.42], [7.56, 5.73, 2.13], [6.49, 5.54, 8.7], [5.21, 9.57, 5.37], [6.68, 6.76, 5.49], [5.81, 8.31, 7.66], [3.68, 9.03, 2.7], [1.23, 0.65, 8.48], [8.84, 1.41, 7.66], [9.39, 2.53, 3.19]], "N": [[1.32, 9.26, 7.8], [5.24, 1.74, 8.25], [6.65, 8.61, 5.97], [2.96, 7.62, 9.18], [9.84, 8.79, 2.71], [9.83, 8.02, 10.11], [3.98, 3.74, 6.65], [8.29, 5.71, 6.13], [5.45, 0.77, 4.71], [6.63, 3.89, 7.87], [5.68, 6.51, 7.38], [1.47, 3.27, 1.93], [5.2, 5.8, 4.78], [6.64, 3.12, 5.21], [4.36, 9.51, 7.13], [0.4, 0.88, 10.14], [4.55, 2.98, 2.96], [8.11, 2.03, 9.25], [3.16, 5.56, 0.99], [9.44, 4.08, 4.17], [8.18, 1.12, 3.55], [7.98, 6.61, 3.74], [2.85, 6.75, 6.19], [0.49, 4.84, 10.23], [2.7, 1.58, 7.56], [1.33, 3.9, 6.11], [3.33, 0.33, 2.76], [2.44, 7.65, 3.03], [2.79, 2.11, 4.6]], "O": [[8.34, 5.87, 8.89], [0.17, 6.25, 7.52], [8.91, 5.37, 1.17], [2.75, 2.53, 10.27], [0.05, 1.68, 4.35], [5.54, 6.24, 10.07], [4.47, 8.5, 4.21], [1.23, 9.95, 4.71], [9.36, 2.79, 1.46], [4.51, 8.59, 1.06], [0.12, 6.53, 4.83], [8.65, 7.95, 7.5], [1.6, 9.03, 0.46], [0.65, 6.02, 2.28], [6.36, 1.38, 1.53], [6.64, 8.58, 9.32], [6.93, 9.48, 2.67], [6.57, 4.35, 2.42], [5.81, 3.38, 10.32], [2.77, 5.24, 3.66], [9.12, 2.96, 6.75], [7.19, 7.31, 1.39], [8.66, 0.14, 1.0], [3.55, 10.49, 9.51], [8.55, 10.18, 8.14], [0.65, 0.5, 2.26], [3.3, 4.65, 9.04], [9.46, 9.55, 5.44], [0.06, 0.99, 7.13], [7.65, 0.84, 6.24]], "Si": [[9.08, 6.4, 7.48], [7.46, 0.4, 2.14], [9.16, 5.69, 4.58], [2.31, 6.1, 2.27], [4.21, 1.44, 3.71], [4.05, 0.48, 8.04], [7.02, 1.45, 4.85], [6.58, 2.63, 9.1], [2.62, 2.82, 6.19]]}}, "density": {"method": "The volume that VASP's r²SCAN+rVV10 gave after the learned potential's quench.", "known_error": "It was 4% from the measured density (root mean square) in 45 oxide glasses and dense films.", "g_per_cm3": 3.07}, "thermal_conductivity": {"method": "Calculated by the harmonic theory of Allen and Feldman, in r²SCAN+rVV10 without spin, by our plane-wave PAW DFT code. That relaxed the cell's atoms again at its volume, to 0.003 eV/Å, and found its force constants by perturbation theory, at 500 eV and Γ. They were interpolated to 4×4×4 wavevectors, with the long-ranged forces of the Born charges. A mode's diffusivity sums its couplings to the others by the heat flux, and we gave that sum's delta function a Gaussian's standard deviation of 1.6 meV, which is four spacings of the lower half of the modes. The modes have Bose–Einstein statistics, and the structure is frozen at every temperature. Anharmonicity, the long free paths of sound waves, any electrons' heat and a film's interfaces are left out.", "known_error": "It usually reads low, and it failed its check on films. For about 55 bulk oxide glasses at room temperature, it gave a median 0.8 of the measured value, and 0.65 to 1.1 for eight in ten. About a quarter of those were measured as diffusivities, which we multiplied by our own heat capacities. For 19 oxide and nitride films the median was 0.8 too, but that range was 0.5 to 1.6, and it predicted the changes between one laboratory's films no better than assuming none. In–Zn and In–Ga–Zn oxides read 0.45 to 0.75, and no oxide of Hf or Zr could be checked. Other temperatures are nearly unchecked, and the cold values can be much lower still, as Si₃N₄'s was at 100 K.", "cautions": ["Some of these results are doubtful; see the notes after them."], "at_300_k_w_per_m_k": 1.43, "along_x_y_and_z_at_300_k_w_per_m_k": [1.39, 1.47, 1.42], "by_temperature_w_per_m_k": {"100 K": 0.537, "150 K": 0.857, "200 K": 1.11, "250 K": 1.29, "300 K": 1.43, "400 K": 1.6, "500 K": 1.71, "600 K": 1.77}, "notes_on_the_results": {"cautions": ["In this cell, halving or doubling the Gaussian changes the value at 100 K by 14%."]}}, "dielectric_response": {"method": "Perturbation theory in r²SCAN+rVV10 by our DFT code, on a shifted 2×2×2 mesh, with the ions' part from the harmonic modes at Γ. One soft mode can dominate that part in a cell.", "known_error": "These weren't themselves checked against measurements. In 356 oxide cells both constants were a median 2% above those of a method in VASP, whose static constant erred by about 25% against measured oxides. That one was 1.6 to 1.8 times too high for five of nine films with much La or Zr, and only 0.4 to 0.6 of the four highest measured constants, those of Nb₂O₅, SrTa₂O₆, LaLuO₃ and a bismuth borate.", "electronic_dielectric_constant": 3.49, "static_dielectric_constant": 9.27, "mean_born_charges_e": {"Al": 2.72, "N": -2.33, "O": -2.01, "Si": 3.04}}, "run_times": ["r²SCAN+rVV10 relaxation, perturbation theory with a field and Allen–Feldman sums in our DFT code (105 atoms): 458 s on 16 vCPUs (AMD EPYC)."]}